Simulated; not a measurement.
{"formula": "Y2PtZn", "space_group": "Amm2", "property": "optical response and colour of a metal", "method": {"name": "r²SCAN", "program": "dft", "known_error": "In our tests on 21 metals, its reflectance near 633 nm missed the measured one by 4 percentage points in the median, but by 19 to 28 in copper, TiN and AuAl₂, and in an earlier test by 38 in VN."}, "notes": ["The spectrum is that of independent particles, without local fields or spin–orbit coupling. The free electrons' damping isn't calculated, but taken as 0.1 eV. The transitions between bands are smeared by 0.1 eV, and their lifetimes, which would smooth peaks and dips, are left out.", "A reflectance is a flat surface's at normal incidence, and the colour is that of its mirror reflection in daylight. They and ε are means over polarisations. The film is free-standing and has that mean ε, and the sunlight is AM1.5G. The sphere is far smaller than the wavelength, and a value for a range is a mean over photon energy.", "The lowest plasmon is taken as the first energy at which ε₁ rises through zero with an ε₂ under 2, or under 5 if that zero is sharp. The strongest peak of energy loss can lie far higher. Over 8 eV ε₁ often grazes zero, so the plasmon can be many eV wide, and another zero could have counted. Its energy hasn't been tested against measurement."], "caution": "The crystal's structure or ground state is in some doubt; see the notes after the results.", "structure": {"cell": {"a": 4.439, "b": 3.831, "c": 10.67}, "sites": [["Y", "2a", 0, 0, 0], ["Y", "2b", 0.5, 0, 0.2794], ["Pt", "2a", 0, 0, 0.7133], ["Zn", "2b", 0.5, 0, 0.5646]], "relaxed_in": "r²SCAN", "starting_structure": "a calculated one from the Alexandria database"}, "values": {"unscreened_plasma_energy_of_free_electrons_eV": 3.61, "least_unscreened_plasma_energy_over_polarisations_eV": 2.95, "polarisation_of_plasmon_and_onset": "along b", "lowest_plasmon_eV": 12.71, "interband_onset_eV": null, "reflectance_percent": {"450 nm": 43, "550 nm": 57, "633 nm": 63, "650 nm": 64}, "permittivity_at_633_nm": {"ε1": -8.8, "ε2": 13}, "interband_ε2": {"0.5 eV": 70, "0.75 eV": 56, "1 eV": 48, "1.25 eV": 35, "1.5 eV": 20, "2 eV": 12, "3 eV": 6.6, "5 eV": 6.9}, "plasmonic_quality_−ε1/ε2_at_633_nm": 0.69, "colour_CIELAB": {"L*": 80, "a*": 1, "b*": 13, "C*": 13}, "sunlight_absorbed_by_an_opaque_piece_percent": 38, "daylight_through_a_10_nm_film_percent": 39, "width_of_hyperbolic_range_eV": 0.0, "absorption_of_a_small_sphere_in_water_um2_per_um3": {"400 to 700 nm": 28, "700 to 1350 nm": 5.0}, "mean_interband_ε2_from_800_to_2500_nm": 44}, "ground_state": {"method": "r²SCAN", "program": "dft", "energy_above_hull_meV_per_atom": 14, "magnetic_order": "none"}, "notes_on_the_results": {"notes": ["The free electrons' plasma energy is 3.61 eV (3.5 along a, 4.3 along b and 3.0 along c). The plasmon is given for light polarised along b, where the crystal conducts best. That polarisation's ε₁ first rises through zero at 3.49 eV, but with an ε₂ of 5.8 that is too damped to count as a plasmon. The lowest zero that is sharp, or has little loss, is the plasmon at 12.71 eV.", "Up to 8 eV, the mean ε₂ of the transitions between bands has local peaks of 9.5 at 4.0 eV and 5.0 at 6.9 eV. For light polarised along b, the ε₂ of the transitions between bands is already over 1 at 0.3 eV, the lowest energy that is looked at, so no onset is given. A clear window, in which it stays under 1 just above the plasmon, is looked for only where the plasmon lies under 5 eV.", "At 633 nm, by axis, ε is −5.4 + 9.2i along a, −7.8 + 14i along b and −13 + 15i along c. Depending on the polarisation, it reflects 57% along a, 62% along b and 70% along c, a contrast of 13 points.", "Between 0.5 and 5 eV, a small sphere of it in water absorbs with its most prominent peak at 3.12 eV, where its cross-section for each volume is 45 μm² per μm³ and ε is −2.3 + 5.8i for the polarisation that absorbs most. By 5 eV that cross-section has risen further, to 71. The sphere's plasmon needs ε₁ near −3.5 and a small ε₂.", "From 2.49 eV to 3.49 eV, ε₁ is negative for one polarisation and positive for another, and that is the widest of several such stretches. But to count as hyperbolic it has to be larger in size than ε₂ in both, and no such range is 0.05 eV wide. Within that stretch it comes nearest at 3.13 eV, where ε is 2.5 + 6.6i along a, −2.1 + 5.8i along b and −1.6 + 5.7i along c.", "The remaining notes are on the crystal's structure and ground state.", "The crystal lies 14 meV per atom above another structure of this formula, one from Alexandria in space group P2_1/m."]}, "run_times": {"this_property": ["r²SCAN single point with independent-particle optics (4 atoms, 672 k-points, 336-point k-mesh for the optics, 69 bands, k·p interpolation between the k-points): 30 s on 4 vCPUs (Intel Xeon)."]}}